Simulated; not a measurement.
{"formula": "Sc2MnPt3Si4", "space_group": "P-4m2", "property": "magnetic moments under pressure", "method": {"name": "r²SCAN, from cells of slightly less and more volume with the shape and atoms relaxed, at 0 K", "program": "dft", "known_error": "In our tests of r²SCAN on three strongly magnetic metals, the net moment's fall with pressure was within 12% of the measured one in two of them, but three times too small in YFe₂, and in 29 crystals whose d ln m/d ln V was 1 or more, another meta-GGA found no magnetic order in half, and typically differed by a factor of two in the rest."}, "notes": ["The values leave out spin–orbit coupling.", "The remaining notes are on the crystal's structure and ground state.", "r²SCAN can give a metal moments that are too large, or that the real one lacks, and can choose the wrong order."], "caution": "The crystal's structure or ground state is in some doubt; see the notes after the results.", "values": {"log_moment_slope_with_log_volume": 1.01, "hydrostatic_bulk_modulus_GPa": 152}, "structure": {"cell": {"a": 3.867, "c": 10.719}, "sites": [["Sc", "2g", 0, 0.5, 0.234], ["Mn", "1a", 0, 0, 0], ["Pt", "1b", 0.5, 0.5, 0], ["Pt", "2g", 0, 0.5, 0.6363], ["Si", "1c", 0.5, 0.5, 0.5], ["Si", "1d", 0, 0, 0.5], ["Si", "2g", 0, 0.5, 0.856]], "relaxed_in": "r²SCAN", "starting_structure": "a calculated one from the Alexandria database"}, "ground_state": {"method": "r²SCAN", "program": "dft", "energy_above_hull_meV_per_atom": 19, "magnetic_order": "antiferromagnetic"}, "notes_on_the_results": {"notes": ["With 2% less and more volume (steps of 0.02 in ln V), and the shape and atoms relaxed, in the same magnetic order, the pressure changes by +3.18 and −2.90 GPa, which is a bulk modulus of 152 GPa. Each 1% of volume changes a by 0.41% and c by 0.18%.", "The integral of the spin density's size, which is 0.42 μB per atom, changes by −2.08% when squeezed and by +1.94% when stretched, so d ln m/d ln V is 1.01.", "The remaining notes are on the crystal's structure and ground state.", "In its magnetic order, a distortion shifts atoms by up to 0.01 Å, which is averaged out in the structure that is given."]}, "run_times": {"this_property": ["r²SCAN relaxation in a fixed cell, 8 runs (20 atoms, 320 k-points, spin-polarised): from 93 s (2 steps) to 5.1 min (4 steps) on 16 vCPUs (Intel Xeon), summing to 22 min."]}}